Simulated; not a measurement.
{"material": "amorphous Ta₀.₆La₀.₄O₂.₁ on Si₃Ge", "family": "amorphous insulators on silicon, germanium and other cubic channels", "design": {"channel": "Si3Ge", "host": "Ta", "guest": "La", "share": 0.4, "nitrogen": 0}, "what": "one cell of amorphous Ta₀.₆La₀.₄O₂.₁", "formula": "La12Ta18O63", "method": "Quenched from the melt with the learned potential PET-MAD, which also gave the vibrations, and relaxed with its cell in r²SCAN (our DFT code). The gap with vibrations is from one snapshot, so its difference from the gap at rest is noisy. A gap is at Γ. It passes over one filled level for every 20 anions, and up to as many empty ones that are spread over fewer than ten atoms. The optical permittivity is from r²SCAN in VASP.", "check_against_measurements": {"summary": "This method failed its check, against internal photoemission from one group on 12 channels and photoemission from seven groups on silicon. Between channels, a change in the insulator's conduction edge over the channel's valence edge was 0.68 eV off (root mean square), where 0.5 was allowed and predicting no change gives 0.70. A change of insulator was 0.69 eV off for electrons, against 0.64, and 0.87 for holes, against 0.92. Without silica, both were about twice as far off as predicting no change. Against internal photoemission, the conduction edges of insulators other than silica lay 0.5 eV too low on silicon, on average, and 0.5 eV too high on germanium. Barriers for holes were 0.7 eV too high on average, and Al₂O₃'s and HfO₂'s on silicon 0.9 to 2.3 eV too high. Nine of the alloy channels weren't compared, SiGe among them. The channel's gap, which the barrier for electrons subtracts, is unchecked, as are the density, the permittivity and the bonds.", "properties": {}}, "caveats": ["By our own rule, a cell is partly crystallised if its cations' strongest Bragg peak is over half a perfect crystal's. Glassy ones have 0.15 to 0.4 of it, and some lie between.", "The hybrid's gaps of these glasses can miss those of real films by about 2 eV either way. Silica's is 9.9 eV against a measured 8.9 (Afanas'ev and Stesmans, 2000)."], "quench_ps": 13.8, "partly_crystallised": false, "density_g_cm3": 6.772, "optical_permittivity_zz": 3.722, "gap_ev": {"r2scan": 4.334, "hse06": 5.411, "dielectric_dependent_pbe0": 6.352, "dielectric_dependent_pbe0_with_vibrations": 5.93}, "cations": {"La": {"anions_around": 7.5, "median_bond_angstrom": 2.519}, "Ta": {"anions_around": 5.389, "median_bond_angstrom": 1.954}}, "largest_force_left_ev_angstrom": 0.024, "structure_from_learned_potential": {"lattice_angstrom": [[11.33, 0.0, 0.0], [0.0, 11.33, 0.0], [0.0, 0.0, 11.33]], "sites_fractional": [["O", 0.4218, 0.2285, 0.779], ["O", 0.9491, 0.7832, 0.2658], ["O", 0.9819, 0.1272, 0.2395], ["Ta", 0.0395, 0.1152, 0.3892], ["Ta", 0.6533, 0.503, 0.5409], ["Ta", 0.3278, 0.4976, 0.9941], ["O", 0.2897, 0.2887, 0.5851], ["O", 0.3528, 0.6662, 0.0266], ["La", 0.555, 0.74, 0.016], ["O", 0.6877, 0.8575, 0.887], ["O", 0.2357, 0.5274, 0.1498], ["Ta", 0.0842, 0.1149, 0.9062], ["La", 0.4292, 0.163, 0.9928], ["La", 0.7954, 0.3255, 0.2074], ["O", 0.2524, 0.057, 0.6265], ["O", 0.9619, 0.2156, 0.5133], ["O", 0.2719, 0.8254, 0.5733], ["Ta", 0.316, 0.674, 0.2035], ["O", 0.9732, 0.3858, 0.3225], ["O", 0.1488, 0.9947, 0.4096], ["La", 0.8989, 0.6222, 0.0217], ["O", 0.1607, 0.231, 0.3743], ["O", 0.6522, 0.4194, 0.3718], ["O", 0.0557, 0.0262, 0.7558], ["O", 0.6337, 0.2311, 0.8629], ["O", 0.5998, 0.3707, 0.6472], ["O", 0.6145, 0.9873, 0.2137], ["La", 0.12, 0.7829, 0.3964], ["O", 0.5644, 0.0309, 0.7363], ["O", 0.122, 0.231, 0.0211], ["O", 0.7131, 0.6135, 0.9706], ["O", 0.9588, 0.6465, 0.45], ["O", 0.2851, 0.638, 0.3669], ["O", 0.3804, 0.1158, 0.1988], ["O", 0.5025, 0.169, 0.5429], ["Ta", 0.9699, 0.3823, 0.4854], ["La", 0.5569, 0.7877, 0.4118], ["La", 0.8196, 0.964, 0.223], ["O", 0.4821, 0.7811, 0.8242], ["O", 0.8308, 0.5542, 0.2126], ["O", 0.0151, 0.4353, 0.0546], ["Ta", 0.5762, 0.2007, 0.6797], ["O", 0.6633, 0.9694, 0.4628], ["Ta", 0.8597, 0.901, 0.9103], ["Ta", 0.8408, 0.6719, 0.3271], ["O", 0.9076, 0.0009, 0.4391], ["O", 0.2508, 0.0935, 0.8775], ["O", 0.9489, 0.4967, 0.8319], ["O", 0.9962, 0.9964, 0.9817], ["O", 0.8071, 0.0504, 0.8471], ["O", 0.4717, 0.5005, 0.916], ["Ta", 0.5164, 0.4122, 0.2724], ["La", 0.306, 0.4839, 0.5144], ["O", 0.8305, 0.4436, 0.5459], ["O", 0.7562, 0.1751, 0.3543], ["O", 0.9472, 0.2342, 0.8811], ["O", 0.7347, 0.1674, 0.6306], ["O", 0.7757, 0.1364, 0.0834], ["O", 0.2307, 0.8301, 0.792], ["O", 0.3347, 0.6013, 0.6868], ["O", 0.9278, 0.7712, 0.8401], ["La", 0.6568, 0.4595, 0.8528], ["O", 0.8346, 0.8362, 0.0574], ["O", 0.4558, 0.9601, 0.0298], ["La", 0.1613, 0.3359, 0.1934], ["O", 0.7494, 0.842, 0.6566], ["O", 0.5032, 0.8081, 0.6137], ["O", 0.7194, 0.7809, 0.2838], ["O", 0.0378, 0.8279, 0.6016], ["O", 0.4164, 0.9442, 0.3665], ["O", 0.0978, 0.4573, 0.5479], ["Ta", 0.0466, 0.3882, 0.9008], ["O", 0.5064, 0.5601, 0.4942], ["Ta", 0.7691, 0.0847, 0.4871], ["O", 0.729, 0.644, 0.4655], ["Ta", 0.7837, 0.1961, 0.9343], ["O", 0.1351, 0.2689, 0.7848], ["O", 0.1979, 0.4717, 0.8928], ["O", 0.2045, 0.7878, 0.2032], ["O", 0.4782, 0.5544, 0.2019], ["Ta", 0.3613, 0.7562, 0.7025], ["Ta", 0.6119, 0.8751, 0.7354], ["Ta", 0.2699, 0.1979, 0.7165], ["La", 0.3419, 0.1274, 0.4185], ["O", 0.3815, 0.3522, 0.3461], ["La", 0.8808, 0.6782, 0.6441], ["O", 0.6907, 0.5828, 0.6847], ["O", 0.3414, 0.345, 0.0605], ["O", 0.786, 0.3576, 0.9918], ["O", 0.5812, 0.3173, 0.1593], ["Ta", 0.1524, 0.9164, 0.6736], ["O", 0.4556, 0.7838, 0.2068], ["Ta", 0.4578, 0.9651, 0.1996]]}, "structure_after_r2scan": {"lattice_angstrom": [[11.426, -0.027, -0.02], [-0.027, 11.026, 0.137], [-0.02, 0.137, 11.548]], "sites_fractional": [["O", 0.4261, 0.2151, 0.7588], ["O", 0.9195, 0.8153, 0.31], ["O", 0.9712, 0.1321, 0.2765], ["Ta", 0.0331, 0.1223, 0.4245], ["Ta", 0.6696, 0.5076, 0.5499], ["Ta", 0.3079, 0.479, 0.9948], ["O", 0.2781, 0.2786, 0.582], ["O", 0.3654, 0.641, 0.0336], ["La", 0.5489, 0.7593, 0.0376], ["O", 0.6779, 0.8603, 0.9011], ["O", 0.2541, 0.492, 0.159], ["Ta", 0.0895, 0.1111, 0.8927], ["La", 0.4195, 0.1803, 0.9754], ["La", 0.7922, 0.3359, 0.2192], ["O", 0.3144, 0.0374, 0.6153], ["O", 0.9947, 0.2612, 0.5142], ["O", 0.2818, 0.7971, 0.5551], ["Ta", 0.3071, 0.6571, 0.2043], ["O", 0.9818, 0.394, 0.3139], ["O", 0.1294, 0.9798, 0.465], ["La", 0.875, 0.5949, 0.0098], ["O", 0.1737, 0.2049, 0.3665], ["O", 0.687, 0.4351, 0.3844], ["O", 0.116, 0.0626, 0.7026], ["O", 0.641, 0.2427, 0.8575], ["O", 0.6006, 0.3744, 0.6458], ["O", 0.6023, 0.9969, 0.1943], ["La", 0.1119, 0.7527, 0.3985], ["O", 0.5692, 0.0264, 0.7424], ["O", 0.0944, 0.1348, 0.0464], ["O", 0.6793, 0.614, 0.9805], ["O", 0.9503, 0.6131, 0.426], ["O", 0.2909, 0.6311, 0.3679], ["O", 0.3717, 0.1378, 0.1948], ["O", 0.5548, 0.155, 0.532], ["Ta", 0.9792, 0.4318, 0.4707], ["La", 0.5336, 0.7812, 0.4033], ["La", 0.8013, 0.9811, 0.2321], ["O", 0.4858, 0.7672, 0.8265], ["O", 0.8326, 0.5672, 0.2089], ["O", 0.0229, 0.4191, 0.0279], ["Ta", 0.5904, 0.1978, 0.6858], ["O", 0.6724, 0.9436, 0.4418], ["Ta", 0.8519, 0.8937, 0.9081], ["Ta", 0.8178, 0.6826, 0.325], ["O", 0.8895, 0.0397, 0.4817], ["O", 0.2576, 0.0948, 0.8748], ["O", 0.9535, 0.5043, 0.8012], ["O", 0.0099, 0.9622, 0.8903], ["O", 0.801, 0.0588, 0.8724], ["O", 0.4488, 0.4207, 0.9387], ["Ta", 0.534, 0.4455, 0.3091], ["La", 0.3184, 0.481, 0.5259], ["O", 0.8377, 0.4588, 0.561], ["O", 0.7377, 0.1754, 0.3517], ["O", 0.9555, 0.2387, 0.8788], ["O", 0.7462, 0.1637, 0.6446], ["O", 0.788, 0.1652, 0.0883], ["O", 0.2435, 0.8376, 0.7659], ["O", 0.3613, 0.5877, 0.6956], ["O", 0.896, 0.7397, 0.8544], ["La", 0.624, 0.4711, 0.855], ["O", 0.8517, 0.858, 0.0624], ["O", 0.4398, 0.974, 0.0276], ["La", 0.1376, 0.2861, 0.1836], ["O", 0.7627, 0.8545, 0.6856], ["O", 0.5127, 0.8083, 0.6151], ["O", 0.6889, 0.769, 0.2588], ["O", 0.0456, 0.8054, 0.607], ["O", 0.4203, 0.9579, 0.3614], ["O", 0.115, 0.4951, 0.5316], ["Ta", 0.056, 0.4008, 0.8717], ["O", 0.521, 0.552, 0.4784], ["Ta", 0.73, 0.0887, 0.4896], ["O", 0.7304, 0.6658, 0.4716], ["Ta", 0.7921, 0.2154, 0.9355], ["O", 0.1486, 0.2741, 0.7939], ["O", 0.1938, 0.506, 0.8787], ["O", 0.1695, 0.7405, 0.202], ["O", 0.4883, 0.5908, 0.2386], ["Ta", 0.3714, 0.7512, 0.6992], ["Ta", 0.6143, 0.867, 0.7451], ["Ta", 0.2709, 0.1705, 0.7069], ["La", 0.3621, 0.1436, 0.424], ["O", 0.4099, 0.3576, 0.3742], ["La", 0.8861, 0.6793, 0.658], ["O", 0.6856, 0.5953, 0.6886], ["O", 0.2669, 0.3117, 0.0237], ["O", 0.7866, 0.3877, 0.9741], ["O", 0.5887, 0.3584, 0.1872], ["Ta", 0.169, 0.9146, 0.6321], ["O", 0.4115, 0.8036, 0.2008], ["Ta", 0.4431, 0.9843, 0.193]]}, "run_times": ["r²SCAN and HSE06 on the channel's crystal in our DFT code (8 atoms): 120 s on 16 vCPUs (Intel Xeon).", "melt, quench and vibrations of the glass with PET-MAD, 6 runs (93 atoms): 1,301 to 1,402 s each on 4 vCPUs (AMD EPYC).", "r²SCAN relaxation of the glass in our DFT code, 6 runs (93 atoms): 274 to 782 s each on 16 vCPUs (AMD EPYC, Intel Xeon).", "levels of the glass in our DFT code, once with HSE06 and twice with dielectric-dependent PBE0, 6 runs (93 atoms): 253 to 1,895 s each on 16 vCPUs (AMD EPYC, Intel Xeon).", "melt and quench of the insulator on the channel with PET-MAD, 10 runs (209 atoms): 513 to 1,065 s each on 16 vCPUs (AMD EPYC, Intel Xeon).", "r²SCAN relaxation of the stack in our DFT code, 10 runs (209 atoms): 185 to 395 s each on 16 vCPUs (AMD EPYC, Intel Xeon)."]}